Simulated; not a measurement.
{"formula": "Ba2MnV2O8(OH)", "space_group": "P2_1/m", "property": "band gap and magnetic moments under pressure", "method": {"name": "r²SCAN+U (U = 1.7 eV on Mn and 1 eV on V), from cells of slightly less and more volume with the shape and atoms relaxed, at 0 K", "program": "dft", "known_error": "In our tests of r²SCAN on nine mostly stiff crystals without moments, the gap's dE/d ln V was on average 1.0 eV from the measured one and its dE/dP 7 meV per GPa, though a soft crystal's error per GPa can be many times that, and those tests say nothing of a magnet's slopes."}, "notes": ["The remaining notes are on the crystal's structure and ground state.", "In our tests on oxides, the gap in r²SCAN with a U missed measured ones by 0.5 eV on average, and was about as often too wide as too narrow.", "r²SCAN+U can choose the wrong magnetic order, or give one to a crystal that really has none."], "caution": "Some of these results are doubtful; see the notes after them.", "values": {"gap_slope_with_pressure_meV_per_GPa": 7.9, "gap_slope_with_log_volume_eV": -0.61, "least_direct_gap_slope_with_log_volume_eV": -0.53, "log_moment_slope_with_log_volume": 0.1, "hydrostatic_bulk_modulus_GPa": 78.1}, "structure": {"cell": {"a": 7.884, "b": 6.213, "c": 9.057, "beta": 112.2}, "sites": [["Ba", "2e", 0.2661, 0.25, 0.7584], ["Ba", "2e", 0.6764, 0.25, 0.5895], ["Mn", "2a", 0, 0, 0], ["V", "2e", 0.0489, 0.25, 0.3311], ["V", "2e", 0.4487, 0.25, 0.1736], ["O", "2e", 0.2142, 0.25, 0.0504], ["O", "2e", 0.2686, 0.25, 0.4528], ["O", "2e", 0.5699, 0.25, 0.054], ["O", "2e", 0.8368, 0.25, 0.9389], ["O", "2e", 0.9273, 0.25, 0.4469], ["O", "4f", 0.0059, 0.0132, 0.2145], ["O", "4f", 0.4947, 0.5307, 0.7048], ["H", "2e", 0.7422, 0.25, 0.9877]], "relaxed_in": "r²SCAN+U (U = 1.7 eV on Mn and 1 eV on V)", "starting_structure": "a measured one from the Crystallography Open Database"}, "ground_state": {"method": "r²SCAN+U", "program": "dft", "energy_above_hull_meV_per_atom": 0, "band_gap_eV": 1.0, "magnetic_order": "ferromagnetic", "kind_of_order_is_decided_in_this_method": false}, "notes_on_the_results": {"notes": ["With 2% less and more volume (steps of 0.02 in ln V), and the shape and atoms relaxed, in the same magnetic order, the pressure changes by +1.66 and −1.46 GPa, which is a bulk modulus of 78.1 GPa. Each 1% of volume changes a by 0.38%, b by 0.39% and c by 0.17%, and the angles too.", "The r²SCAN+U gap changes by +13 meV when squeezed and by −12 meV when stretched, so dE/d ln V is −0.61 eV and dE/dP is 7.9 meV per GPa.", "The least direct gap changes by +11 meV when squeezed and by −10 meV when stretched, so its dE/d ln V is −0.53 eV and its dE/dP is 6.8 meV per GPa.", "The integral of the spin density's size, which is 0.29 μB per atom, changes by −0.21% when squeezed and by +0.20% when stretched, so d ln m/d ln V is 0.10. The net moment doesn't change.", "A slope of under 1 eV in the volume is within the method's error, so even its sign is unsure.", "The remaining notes are on the crystal's structure and ground state.", "The magnetic order is undecided, since the lowest states are too close to rank with confidence."]}, "run_times": {"this_property": ["r²SCAN+U relaxation in a fixed cell, 9 runs (30 atoms, 100 k-points, spin-polarised): from 39 s (2 steps) to 1.7 min (7 steps) on 16 vCPUs (AMD EPYC), summing to 12 min.", "r²SCAN+U single point with band energies, 3 runs (30 atoms, 100 k-points, bands at 36 k-points, spin-polarised): 36 to 38 s each on 16 vCPUs (AMD EPYC), summing to 1.9 min.", "Together these used 3.6 vCPU-hours."]}}